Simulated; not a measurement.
{"material": "amorphous Zn₀.₇Zr₀.₃O₁.₃ on GaN", "family": "amorphous insulators on GaN and silicon carbide", "design": {"channel": "GaN", "host": "Zn", "guest": "Zr", "share": 0.3, "nitrogen": 0}, "what": "one periodic stack of amorphous Zn₀.₇Zr₀.₃O₁.₃ and GaN(0001), with two interfaces", "formula": "Ga120Zn39Zr17H18N120O82", "method": "Quenched from the melt with the learned potential PET-MAD, and partly relaxed in r²SCAN with the channel's inner planes held. The barriers use this stack's line-up, HSE06 edges for the channel, and dielectric-dependent PBE0 edges for the vibrating glass. The channel is two mirrored halves, whose backs are capped with hydrogen and face each other across a gap.", "check_against_measurements": {"summary": "Barriers for holes were compared with 18 photoemission values from three groups, mostly of simple oxides on GaN. A change of insulator within one group's values was 0.63 eV off, against 1.03 eV for predicting no change, but among the metal oxides alone it was hardly better than predicting no change. Barriers for electrons failed the same check (1.6 eV off, no better than no change), and oxynitrides, the interface's own dipole and the other properties are unchecked.", "properties": {"barrier for holes": {"bar": "missed, with an error in a change of 0.63 eV, where 0.5 was allowed and predicting no change gives 1.03", "least_change_taken_as_resolved": "0.65 eV"}}, "failed": {"barrier for electrons": "an error in a change of 1.63 eV, against a bar of 0.50 and 1.60 for predicting no change"}}, "known_limit": "Against 12 measured cases on GaN and SiC, ten of this method's conduction edges were within about 0.8 eV, as often high as low. MgO's was about 3 eV too low, and that of an oxide of Al and Ti 1.5 eV too high. So a change in the barrier for electrons between insulators was no better than predicting none.", "caveats": ["By our own rule, a cell is partly crystallised if its cations' strongest Bragg peak is over half a perfect crystal's. Glassy ones have 0.15 to 0.4 of it, and some lie between.", "The hybrid's gaps of these glasses can miss those of real films by about 2 eV either way. Silica's is 9.9 eV against a measured 8.9 (Afanas'ev and Stesmans, 2000), and MgO's barriers on GaN are 2.3 eV for holes and 0.1 for electrons, against a measured 1.2 and 2.8 (Supardan and colleagues, 2019)."], "against_photoemission": "This very pair wasn't compared. In the check's ZnO on GaN, the barrier for holes is 0.71 eV below one group's measured value. This design may miss by another amount.", "quench_ps": 13.8, "partly_crystallised": false, "strongest_bragg_peak_of_the_cations": 0.289, "barriers_ev": {"electrons": 0.962, "holes": 0.084}, "r2scan_gap_at_one_k_point_ev": 1.705, "largest_force_left_ev_angstrom": 0.041, "structure_from_learned_potential": {"lattice_angstrom": [[9.567, 5.524, 0.0], [-9.567, 5.524, 0.0], [0.0, 0.0, 48.749]], "sites_fractional": [["Ga", 0.0008, 0.502, 0.5755], ["Ga", 0.1694, 0.8343, 0.5757], ["Ga", 0.0022, 0.0018, 0.5755], ["Ga", 0.1686, 0.334, 0.576], ["Ga", 0.3345, 0.6706, 0.5748], ["Ga", 0.3329, 0.1679, 0.5761], ["Ga", 0.4999, 0.5025, 0.5762], ["Ga", 0.6691, 0.8342, 0.5748], ["Ga", 0.5021, 0.0031, 0.5743], ["Ga", 0.6704, 0.3364, 0.5759], ["Ga", 0.8338, 0.6675, 0.5754], ["Ga", 0.8338, 0.166, 0.5754], ["N", 0.1674, 0.668, 0.5621], ["N", 0.3346, 0.0023, 0.5623], ["N", 0.1679, 0.1682, 0.5622], ["N", 0.3334, 0.5022, 0.5626], ["N", 0.5025, 0.8362, 0.5622], ["N", 0.5013, 0.335, 0.5637], ["N", 0.6674, 0.6667, 0.5622], ["N", 0.8355, 0.0006, 0.5621], ["N", 0.6684, 0.1694, 0.5621], ["N", 0.8344, 0.502, 0.5621], ["N", 0.0017, 0.8341, 0.5629], ["N", 0.0013, 0.3343, 0.5632], ["Ga", 0.1666, 0.6669, 0.5222], ["Ga", 0.3332, 0.0003, 0.5223], ["Ga", 0.1669, 0.1669, 0.5224], ["Ga", 0.3333, 0.5001, 0.5225], ["Ga", 0.5004, 0.8336, 0.5221], ["Ga", 0.5002, 0.3335, 0.5229], ["Ga", 0.6667, 0.6664, 0.5223], ["Ga", 0.8338, 0.0001, 0.5222], ["Ga", 0.6671, 0.1673, 0.5222], ["Ga", 0.8335, 0.5003, 0.5223], ["Ga", 0.0003, 0.8334, 0.5226], ["Ga", 0.0004, 0.3336, 0.5227], ["N", 0.0, 0.5, 0.5091], ["N", 0.1667, 0.8333, 0.5091], ["N", 0.0, 0.0, 0.5091], ["N", 0.1667, 0.3333, 0.5091], ["N", 0.3333, 0.6667, 0.5091], ["N", 0.3333, 0.1667, 0.5091], ["N", 0.5, 0.5, 0.5091], ["N", 0.6667, 0.8333, 0.5091], ["N", 0.5, 0.0, 0.5091], ["N", 0.6667, 0.3333, 0.5091], ["N", 0.8333, 0.6667, 0.5091], ["N", 0.8333, 0.1667, 0.5091], ["Ga", 0.0, 0.5, 0.469], ["Ga", 0.1667, 0.8333, 0.469], ["Ga", 0.0, 0.0, 0.469], ["Ga", 0.1667, 0.3333, 0.469], ["Ga", 0.3333, 0.6667, 0.469], ["Ga", 0.3333, 0.1667, 0.469], ["Ga", 0.5, 0.5, 0.469], ["Ga", 0.6667, 0.8333, 0.469], ["Ga", 0.5, 0.0, 0.469], ["Ga", 0.6667, 0.3333, 0.469], ["Ga", 0.8333, 0.6667, 0.469], ["Ga", 0.8333, 0.1667, 0.469], ["N", 0.1667, 0.6667, 0.4559], ["N", 0.3333, 1.0, 0.4559], ["N", 0.1667, 0.1667, 0.4559], ["N", 0.3333, 0.5, 0.4559], ["N", 0.5, 0.8333, 0.4559], ["N", 0.5, 0.3333, 0.4559], ["N", 0.6667, 0.6667, 0.4559], ["N", 0.8333, 1.0, 0.4559], ["N", 0.6667, 0.1667, 0.4559], ["N", 0.8333, 0.5, 0.4559], ["N", 0.0, 0.8333, 0.4559], ["N", 1.0, 0.3333, 0.4559], ["Ga", 0.1667, 0.6667, 0.4157], ["Ga", 0.3333, 1.0, 0.4157], ["Ga", 0.1667, 0.1667, 0.4157], ["Ga", 0.3333, 0.5, 0.4157], ["Ga", 0.5, 0.8333, 0.4157], ["Ga", 0.5, 0.3333, 0.4157], ["Ga", 0.6667, 0.6667, 0.4157], ["Ga", 0.8333, 1.0, 0.4157], ["Ga", 0.6667, 0.1667, 0.4157], ["Ga", 0.8333, 0.5, 0.4157], ["Ga", 0.0, 0.8333, 0.4157], ["Ga", 1.0, 0.3333, 0.4157], ["N", 0.0, 0.5, 0.4026], ["N", 0.1667, 0.8333, 0.4026], ["N", 0.0, 0.0, 0.4026], ["N", 0.1667, 0.3333, 0.4026], ["N", 0.3333, 0.6667, 0.4026], ["N", 0.3333, 0.1667, 0.4026], ["N", 0.5, 0.5, 0.4026], ["N", 0.6667, 0.8333, 0.4026], ["N", 0.5, 0.0, 0.4026], ["N", 0.6667, 0.3333, 0.4026], ["N", 0.8333, 0.6667, 0.4026], ["N", 0.8333, 0.1667, 0.4026], ["Ga", 0.0, 0.5, 0.3624], ["Ga", 0.1667, 0.8333, 0.3624], ["Ga", 0.0, 0.0, 0.3624], ["Ga", 0.1667, 0.3333, 0.3624], ["Ga", 0.3333, 0.6667, 0.3624], ["Ga", 0.3333, 0.1667, 0.3624], ["Ga", 0.5, 0.5, 0.3624], ["Ga", 0.6667, 0.8333, 0.3624], ["Ga", 0.5, 0.0, 0.3624], ["Ga", 0.6667, 0.3333, 0.3624], ["Ga", 0.8333, 0.6667, 0.3624], ["Ga", 0.8333, 0.1667, 0.3624], ["N", 0.1667, 0.6667, 0.3493], ["N", 0.3333, 1.0, 0.3493], ["N", 0.1667, 0.1667, 0.3493], ["N", 0.3333, 0.5, 0.3493], ["N", 0.5, 0.8333, 0.3493], ["N", 0.5, 0.3333, 0.3493], ["N", 0.6667, 0.6667, 0.3493], ["N", 0.8333, 1.0, 0.3493], ["N", 0.6667, 0.1667, 0.3493], ["N", 0.8333, 0.5, 0.3493], ["N", 0.0, 0.8333, 0.3493], ["N", 1.0, 0.3333, 0.3493], ["H", 0.3333, 1.0, 0.3284], ["H", 0.1667, 0.1667, 0.3284], ["H", 0.3333, 0.5, 0.3284], ["H", 0.5, 0.8333, 0.3284], ["H", 0.6667, 0.6667, 0.3284], ["H", 0.6667, 0.1667, 0.3284], ["H", 0.8333, 0.5, 0.3284], ["H", 0.0, 0.8333, 0.3284], ["H", 1.0, 0.3333, 0.3284], ["Ga", 0.0088, 0.5032, 0.0001], ["Ga", 0.1705, 0.8339, 0.0006], ["Ga", 0.0061, 0.0072, 0.9995], ["Ga", 0.1727, 0.3381, 0.9997], ["Ga", 0.3383, 0.6715, 0.9992], ["Ga", 0.3376, 0.1698, 0.0015], ["Ga", 0.502, 0.5017, 0.9996], ["Ga", 0.6709, 0.8401, 0.9983], ["Ga", 0.5045, 0.004, 0.9998], ["Ga", 0.6705, 0.3346, 0.0009], ["Ga", 0.8366, 0.6712, 0.0072], ["Ga", 0.8385, 0.1703, 0.9988], ["N", 0.1712, 0.6679, 0.0135], ["N", 0.3371, 0.002, 0.0135], ["N", 0.1715, 0.1716, 0.0136], ["N", 0.3378, 0.5051, 0.013], ["N", 0.5039, 0.8369, 0.0127], ["N", 0.5059, 0.3375, 0.0136], ["N", 0.6688, 0.6712, 0.0126], ["N", 0.8372, 0.0037, 0.0127], ["N", 0.6719, 0.1693, 0.013], ["N", 0.8394, 0.5037, 0.0128], ["N", 0.0041, 0.8384, 0.0132], ["N", 0.0037, 0.3353, 0.0128], ["Ga", 0.1678, 0.6667, 0.0534], ["Ga", 0.3345, 0.0004, 0.0534], ["Ga", 0.1673, 0.1677, 0.0534], ["Ga", 0.3334, 0.5007, 0.053], ["Ga", 0.5003, 0.8337, 0.0528], ["Ga", 0.5005, 0.3339, 0.0535], ["Ga", 0.6647, 0.6674, 0.0537], ["Ga", 0.8336, 0.0006, 0.0527], ["Ga", 0.6674, 0.1662, 0.0532], ["Ga", 0.8342, 0.4987, 0.054], ["Ga", 0.0027, 0.8363, 0.054], ["Ga", 0.0004, 0.3328, 0.053], ["N", 0.0, 0.5, 0.0664], ["N", 0.1667, 0.8333, 0.0664], ["N", 0.0, 0.0, 0.0664], ["N", 0.1667, 0.3333, 0.0664], ["N", 0.3333, 0.6667, 0.0664], ["N", 0.3333, 0.1667, 0.0664], ["N", 0.5, 0.5, 0.0664], ["N", 0.6667, 0.8333, 0.0664], ["N", 0.5, 0.0, 0.0664], ["N", 0.6667, 0.3333, 0.0664], ["N", 0.8333, 0.6667, 0.0664], ["N", 0.8333, 0.1667, 0.0664], ["Ga", 0.0, 0.5, 0.1066], ["Ga", 0.1667, 0.8333, 0.1066], ["Ga", 0.0, 0.0, 0.1066], ["Ga", 0.1667, 0.3333, 0.1066], ["Ga", 0.3333, 0.6667, 0.1066], ["Ga", 0.3333, 0.1667, 0.1066], ["Ga", 0.5, 0.5, 0.1066], ["Ga", 0.6667, 0.8333, 0.1066], ["Ga", 0.5, 0.0, 0.1066], ["Ga", 0.6667, 0.3333, 0.1066], ["Ga", 0.8333, 0.6667, 0.1066], ["Ga", 0.8333, 0.1667, 0.1066], ["N", 0.1667, 0.6667, 0.1197], ["N", 0.3333, 1.0, 0.1197], ["N", 0.1667, 0.1667, 0.1197], ["N", 0.3333, 0.5, 0.1197], ["N", 0.5, 0.8333, 0.1197], ["N", 0.5, 0.3333, 0.1197], ["N", 0.6667, 0.6667, 0.1197], ["N", 0.8333, 1.0, 0.1197], ["N", 0.6667, 0.1667, 0.1197], ["N", 0.8333, 0.5, 0.1197], ["N", 0.0, 0.8333, 0.1197], ["N", 1.0, 0.3333, 0.1197], ["Ga", 0.1667, 0.6667, 0.1598], ["Ga", 0.3333, 1.0, 0.1598], ["Ga", 0.1667, 0.1667, 0.1598], ["Ga", 0.3333, 0.5, 0.1598], ["Ga", 0.5, 0.8333, 0.1598], ["Ga", 0.5, 0.3333, 0.1598], ["Ga", 0.6667, 0.6667, 0.1598], ["Ga", 0.8333, 1.0, 0.1598], ["Ga", 0.6667, 0.1667, 0.1598], ["Ga", 0.8333, 0.5, 0.1598], ["Ga", 0.0, 0.8333, 0.1598], ["Ga", 1.0, 0.3333, 0.1598], ["N", 0.0, 0.5, 0.173], ["N", 0.1667, 0.8333, 0.173], ["N", 0.0, 0.0, 0.173], ["N", 0.1667, 0.3333, 0.173], ["N", 0.3333, 0.6667, 0.173], ["N", 0.3333, 0.1667, 0.173], ["N", 0.5, 0.5, 0.173], ["N", 0.6667, 0.8333, 0.173], ["N", 0.5, 0.0, 0.173], ["N", 0.6667, 0.3333, 0.173], ["N", 0.8333, 0.6667, 0.173], ["N", 0.8333, 0.1667, 0.173], ["Ga", 0.0, 0.5, 0.2131], ["Ga", 0.1667, 0.8333, 0.2131], ["Ga", 0.0, 0.0, 0.2131], ["Ga", 0.1667, 0.3333, 0.2131], ["Ga", 0.3333, 0.6667, 0.2131], ["Ga", 0.3333, 0.1667, 0.2131], ["Ga", 0.5, 0.5, 0.2131], ["Ga", 0.6667, 0.8333, 0.2131], ["Ga", 0.5, 0.0, 0.2131], ["Ga", 0.6667, 0.3333, 0.2131], ["Ga", 0.8333, 0.6667, 0.2131], ["Ga", 0.8333, 0.1667, 0.2131], ["N", 0.1667, 0.6667, 0.2262], ["N", 0.3333, 1.0, 0.2262], ["N", 0.1667, 0.1667, 0.2262], ["N", 0.3333, 0.5, 0.2262], ["N", 0.5, 0.8333, 0.2262], ["N", 0.5, 0.3333, 0.2262], ["N", 0.6667, 0.6667, 0.2262], ["N", 0.8333, 1.0, 0.2262], ["N", 0.6667, 0.1667, 0.2262], ["N", 0.8333, 0.5, 0.2262], ["N", 0.0, 0.8333, 0.2262], ["N", 1.0, 0.3333, 0.2262], ["H", 0.3333, 1.0, 0.2472], ["H", 0.1667, 0.1667, 0.2472], ["H", 0.3333, 0.5, 0.2472], ["H", 0.5, 0.8333, 0.2472], ["H", 0.6667, 0.6667, 0.2472], ["H", 0.6667, 0.1667, 0.2472], ["H", 0.8333, 0.5, 0.2472], ["H", 0.0, 0.8333, 0.2472], ["H", 1.0, 0.3333, 0.2472], ["O", 0.2598, 0.423, 0.8568], ["Zn", 0.4859, 0.1512, 0.7175], ["O", 0.7172, 0.19, 0.9034], ["Zn", 0.4054, 0.4132, 0.8862], ["O", 0.1638, 0.9886, 0.6575], ["Zn", 0.5082, 0.844, 0.9434], ["O", 0.309, 0.2879, 0.6695], ["Zn", 0.8401, 0.0049, 0.6351], ["O", 0.0027, 0.4766, 0.8534], ["Zr", 0.1739, 0.5221, 0.88], ["O", 0.524, 0.9812, 0.8085], ["Zn", 0.2891, 0.2219, 0.7075], ["Zn", 0.1807, 0.1744, 0.9455], ["O", 0.6663, 0.8456, 0.7113], ["Zn", 0.1941, 0.5998, 0.7391], ["Zn", 0.8476, 0.0016, 0.9453], ["Zn", 0.1742, 0.5058, 0.7988], ["O", 0.2786, 0.0202, 0.7113], ["O", 0.6744, 0.858, 0.9609], ["Zn", 0.5046, 0.5258, 0.7952], ["O", 0.1813, 0.3479, 0.9614], ["O", 0.5079, 0.0126, 0.9612], ["Zr", 0.6472, 0.6641, 0.6403], ["O", 0.8277, 0.6647, 0.614], ["Zn", 0.317, 0.5637, 0.6892], ["Zr", 0.4932, 0.2383, 0.8341], ["O", 0.1325, 0.7168, 0.7213], ["Zn", 0.3257, 0.5138, 0.6305], ["Zn", 0.3516, 0.5145, 0.944], ["O", 0.4507, 0.074, 0.8611], ["O", 0.8945, 0.7267, 0.8416], ["O", 0.5828, 0.4539, 0.8215], ["Zn", 0.0183, 0.3437, 0.6591], ["O", 0.0001, 0.5207, 0.613], ["O", 0.3392, 0.8699, 0.6681], ["Zr", 0.3271, 0.8762, 0.8785], ["O", 0.0631, 0.352, 0.9043], ["O", 0.8135, 0.145, 0.6128], ["O", 0.3721, 0.267, 0.8592], ["O", 0.0485, 0.3084, 0.8168], ["Zn", 0.6693, 0.1668, 0.9419], ["O", 0.3412, 0.7126, 0.8615], ["Zn", 0.5079, 0.3416, 0.9473], ["O", 0.6189, 0.5055, 0.8767], ["O", 0.5531, 0.2405, 0.7591], ["O", 0.5735, 0.0434, 0.7231], ["O", 0.182, 0.8398, 0.6138], ["Zr", 0.6992, 0.3692, 0.8886], ["Zn", 0.603, 0.8665, 0.8097], ["Zn", 0.8437, 0.3982, 0.7664], ["O", 0.2975, 0.4232, 0.7941], ["O", 0.9962, 0.1625, 0.6587], ["Zr", 0.5851, 0.0739, 0.7699], ["O", 0.6119, 0.7085, 0.8136], ["Zn", 0.6026, 0.4324, 0.7408], ["O", 0.7076, 0.3228, 0.8475], ["Zr", 0.1443, 0.8355, 0.6895], ["O", 0.6737, 0.8061, 0.8677], ["Zn", 0.0404, 0.6636, 0.8436], ["O", 0.5071, 0.3273, 0.7083], ["O", 0.6796, 0.5146, 0.6584], ["Zr", 0.8664, 0.2889, 0.8299], ["O", 0.8408, 0.3431, 0.6594], ["O", 0.4977, 0.5228, 0.6138], ["O", 0.1732, 0.8283, 0.9636], ["O", 0.5271, 0.2863, 0.912], ["Zn", 0.2027, 0.9219, 0.7458], ["O", 0.8807, 0.0411, 0.9066], ["O", 0.5021, 0.0082, 0.6131], ["O", 0.2375, 0.4635, 0.7231], ["O", 0.854, 0.514, 0.9084], ["Zn", 0.0664, 0.1811, 0.8902], ["O", 0.0742, 0.1033, 0.8529], ["O", 0.5325, 0.5576, 0.7545], ["O", 0.337, 0.6844, 0.6131], ["Zn", 0.3382, 0.8276, 0.7962], ["O", 0.1692, 0.6789, 0.8122], ["Zr", 0.341, 0.0079, 0.6375], ["O", 0.3168, 0.152, 0.6142], ["Zr", 0.6863, 0.179, 0.6381], ["O", 0.6345, 0.9128, 0.7671], ["Zn", 0.173, 0.6821, 0.9427], ["O", 0.3442, 0.6786, 0.9606], ["Zn", 0.3565, 0.1674, 0.7713], ["Zn", 0.5084, 0.8359, 0.6302], ["Zn", 0.2812, 0.39, 0.7541], ["Zn", 0.4911, 0.7144, 0.8838], ["O", 0.189, 0.5167, 0.6585], ["Zn", 0.325, 0.9973, 0.9485], ["Zn", 0.8493, 0.4734, 0.9444], ["O", 0.8437, 0.1808, 0.9602], ["Zr", 0.5363, 0.9053, 0.6928], ["Zn", 0.8226, 0.8523, 0.6951], ["O", 0.3005, 0.9722, 0.9109], ["O", 0.1954, 0.6794, 0.9048], ["Zr", 0.6894, 0.6466, 0.8462], ["O", 0.7663, 0.2409, 0.7906], ["O", 0.8255, 0.8374, 0.656], ["O", 0.2393, 0.2239, 0.9087], ["O", 0.0355, 0.8152, 0.7659], ["Zn", 0.3518, 0.1457, 0.8933], ["O", 0.9674, 0.8245, 0.7061], ["O", 0.5127, 0.1666, 0.6579], ["Zn", 0.0353, 0.919, 0.8511], ["O", 0.0064, 0.0057, 0.6136], ["Zr", 0.1655, 0.1748, 0.6404], ["O", 0.4987, 0.495, 0.9622], ["O", 0.3635, 0.9782, 0.7697], ["O", 0.5277, 0.8908, 0.9043], ["O", 0.7936, 0.113, 0.849], ["Zn", 0.0149, 0.3338, 0.942], ["Zn", 0.0602, 0.6804, 0.782], ["O", 0.1594, 0.8492, 0.8581], ["O", 0.6484, 0.992, 0.6578], ["Zr", 0.2113, 0.2744, 0.8296], ["Zr", 0.721, 0.019, 0.8851], ["O", 0.0169, 0.5047, 0.9616], ["O", 0.343, 0.1712, 0.9636], ["O", 0.7003, 0.3414, 0.6136], ["O", 0.374, 0.5488, 0.9053], ["O", 0.4939, 0.677, 0.6611], ["O", 0.2547, 0.2107, 0.7458], ["O", 0.1877, 0.3307, 0.6138], ["O", 0.0454, 0.505, 0.7691], ["O", 0.3531, 0.6935, 0.7691], ["Zr", 0.5223, 0.734, 0.7462], ["Zn", 0.5131, 0.3417, 0.6685], ["Zr", 0.8508, 0.5156, 0.6393], ["Zn", 0.1684, 0.6624, 0.634], ["O", 0.015, 0.0261, 0.9623], ["Zn", 0.9305, 0.6916, 0.7349], ["O", 0.4002, 0.7346, 0.7137], ["O", 0.6802, 0.339, 0.9626], ["O", 0.0192, 0.6844, 0.6584], ["Zn", 0.9944, 0.839, 0.6337], ["O", 0.3253, 0.1856, 0.809], ["O", 0.6679, 0.8293, 0.6128], ["O", 0.7978, 0.5126, 0.7463]]}, "structure_after_r2scan": {"lattice_angstrom": [[9.567, 5.524, 0.0], [-9.567, 5.524, 0.0], [0.0, 0.0, 48.749]], "sites_fractional": [["Ga", 0.998, 0.4994, 0.5759], ["Ga", 0.1659, 0.8316, 0.5756], ["Ga", 0.9995, 0.9994, 0.5755], ["Ga", 0.1661, 0.3317, 0.5762], ["Ga", 0.3308, 0.6675, 0.5748], ["Ga", 0.3297, 0.165, 0.5764], ["Ga", 0.4966, 0.5006, 0.5762], ["Ga", 0.6675, 0.8327, 0.5744], ["Ga", 0.4987, 0.0006, 0.5744], ["Ga", 0.6672, 0.3335, 0.576], ["Ga", 0.8305, 0.6648, 0.5753], ["Ga", 0.8307, 0.1639, 0.5758], ["N", 0.1641, 0.6654, 0.562], ["N", 0.3317, 0.0001, 0.5623], ["N", 0.1657, 0.1662, 0.5623], ["N", 0.3306, 0.4998, 0.5625], ["N", 0.4997, 0.8338, 0.5622], ["N", 0.4982, 0.3329, 0.5639], ["N", 0.6646, 0.6643, 0.5621], ["N", 0.8337, 0.9998, 0.562], ["N", 0.6656, 0.1669, 0.5622], ["N", 0.8319, 0.4994, 0.5622], ["N", 0.9986, 0.8317, 0.5628], ["N", 0.9987, 0.332, 0.5634], ["Ga", 0.1661, 0.6665, 0.5223], ["Ga", 0.3329, 0.0002, 0.5224], ["Ga", 0.1667, 0.1667, 0.5225], ["Ga", 0.3329, 0.4998, 0.5225], ["Ga", 0.5, 0.8334, 0.5222], ["Ga", 0.4998, 0.3333, 0.5231], ["Ga", 0.6664, 0.666, 0.5223], ["Ga", 0.8338, 0.0003, 0.5223], ["Ga", 0.6668, 0.167, 0.5224], ["Ga", 0.8333, 0.5, 0.5224], ["Ga", 0.9998, 0.8331, 0.5226], ["Ga", 0.0001, 0.3333, 0.523], ["N", 0.0, 0.5, 0.5091], ["N", 0.1667, 0.8333, 0.5091], ["N", 0.0, 0.0, 0.5091], ["N", 0.1667, 0.3333, 0.5091], ["N", 0.3333, 0.6667, 0.5091], ["N", 0.3333, 0.1667, 0.5091], ["N", 0.5, 0.5, 0.5091], ["N", 0.6667, 0.8333, 0.5091], ["N", 0.5, 0.0, 0.5091], ["N", 0.6667, 0.3333, 0.5091], ["N", 0.8333, 0.6667, 0.5091], ["N", 0.8333, 0.1667, 0.5091], ["Ga", 0.0, 0.5, 0.469], ["Ga", 0.1667, 0.8333, 0.469], ["Ga", 0.0, 0.0, 0.469], ["Ga", 0.1667, 0.3333, 0.469], ["Ga", 0.3333, 0.6667, 0.469], ["Ga", 0.3333, 0.1667, 0.469], ["Ga", 0.5, 0.5, 0.469], ["Ga", 0.6667, 0.8333, 0.469], ["Ga", 0.5, 0.0, 0.469], ["Ga", 0.6667, 0.3333, 0.469], ["Ga", 0.8333, 0.6667, 0.469], ["Ga", 0.8333, 0.1667, 0.469], ["N", 0.1667, 0.6667, 0.4559], ["N", 0.3333, 1.0, 0.4559], ["N", 0.1667, 0.1667, 0.4559], ["N", 0.3333, 0.5, 0.4559], ["N", 0.5, 0.8333, 0.4559], ["N", 0.5, 0.3333, 0.4559], ["N", 0.6667, 0.6667, 0.4559], ["N", 0.8333, 1.0, 0.4559], ["N", 0.6667, 0.1667, 0.4559], ["N", 0.8333, 0.5, 0.4559], ["N", 0.0, 0.8333, 0.4559], ["N", 1.0, 0.3333, 0.4559], ["Ga", 0.1667, 0.6667, 0.4157], ["Ga", 0.3333, 1.0, 0.4157], ["Ga", 0.1667, 0.1667, 0.4157], ["Ga", 0.3333, 0.5, 0.4157], ["Ga", 0.5, 0.8333, 0.4157], ["Ga", 0.5, 0.3333, 0.4157], ["Ga", 0.6667, 0.6667, 0.4157], ["Ga", 0.8333, 1.0, 0.4157], ["Ga", 0.6667, 0.1667, 0.4157], ["Ga", 0.8333, 0.5, 0.4157], ["Ga", 0.0, 0.8333, 0.4157], ["Ga", 1.0, 0.3333, 0.4157], ["N", 0.0, 0.5, 0.4026], ["N", 0.1667, 0.8333, 0.4026], ["N", 0.0, 0.0, 0.4026], ["N", 0.1667, 0.3333, 0.4026], ["N", 0.3333, 0.6667, 0.4026], ["N", 0.3333, 0.1667, 0.4026], ["N", 0.5, 0.5, 0.4026], ["N", 0.6667, 0.8333, 0.4026], ["N", 0.5, 0.0, 0.4026], ["N", 0.6667, 0.3333, 0.4026], ["N", 0.8333, 0.6667, 0.4026], ["N", 0.8333, 0.1667, 0.4026], ["Ga", 0.0, 0.5, 0.3624], ["Ga", 0.1667, 0.8333, 0.3624], ["Ga", 0.0, 0.0, 0.3624], ["Ga", 0.1667, 0.3333, 0.3624], ["Ga", 0.3333, 0.6667, 0.3624], ["Ga", 0.3333, 0.1667, 0.3624], ["Ga", 0.5, 0.5, 0.3624], ["Ga", 0.6667, 0.8333, 0.3624], ["Ga", 0.5, 0.0, 0.3624], ["Ga", 0.6667, 0.3333, 0.3624], ["Ga", 0.8333, 0.6667, 0.3624], ["Ga", 0.8333, 0.1667, 0.3624], ["N", 0.1667, 0.6667, 0.3493], ["N", 0.3333, 1.0, 0.3493], ["N", 0.1667, 0.1667, 0.3493], ["N", 0.3333, 0.5, 0.3493], ["N", 0.5, 0.8333, 0.3493], ["N", 0.5, 0.3333, 0.3493], ["N", 0.6667, 0.6667, 0.3493], ["N", 0.8333, 1.0, 0.3493], ["N", 0.6667, 0.1667, 0.3493], ["N", 0.8333, 0.5, 0.3493], ["N", 0.0, 0.8333, 0.3493], ["N", 1.0, 0.3333, 0.3493], ["H", 0.3333, 1.0, 0.3284], ["H", 0.1667, 0.1667, 0.3284], ["H", 0.3333, 0.5, 0.3284], ["H", 0.5, 0.8333, 0.3284], ["H", 0.6667, 0.6667, 0.3284], ["H", 0.6667, 0.1667, 0.3284], ["H", 0.8333, 0.5, 0.3284], ["H", 0.0, 0.8333, 0.3284], ["H", 1.0, 0.3333, 0.3284], ["Ga", 0.0051, 0.5002, 0.9997], ["Ga", 0.168, 0.8309, 0.0006], ["Ga", 0.0026, 0.0043, 0.9994], ["Ga", 0.1695, 0.335, 0.9997], ["Ga", 0.3352, 0.6682, 0.9991], ["Ga", 0.3345, 0.1665, 0.0013], ["Ga", 0.4991, 0.498, 0.9989], ["Ga", 0.6673, 0.8371, 0.9984], ["Ga", 0.5016, 0.0011, 0.9995], ["Ga", 0.6678, 0.3319, 0.0001], ["Ga", 0.8347, 0.6692, 0.0068], ["Ga", 0.8346, 0.167, 0.9985], ["N", 0.1681, 0.6644, 0.0136], ["N", 0.3348, 0.9994, 0.0136], ["N", 0.1688, 0.1689, 0.0136], ["N", 0.3357, 0.5022, 0.0129], ["N", 0.5008, 0.8343, 0.0128], ["N", 0.5035, 0.3347, 0.0133], ["N", 0.666, 0.668, 0.0124], ["N", 0.834, 0.001, 0.0128], ["N", 0.669, 0.167, 0.0129], ["N", 0.8365, 0.5012, 0.0127], ["N", 0.0021, 0.8364, 0.0133], ["N", 0.0007, 0.3325, 0.0127], ["Ga", 0.1674, 0.6661, 0.0532], ["Ga", 0.3343, 0.0002, 0.0533], ["Ga", 0.1669, 0.1674, 0.0532], ["Ga", 0.3332, 0.5003, 0.0528], ["Ga", 0.4997, 0.8335, 0.0527], ["Ga", 0.5003, 0.3336, 0.0531], ["Ga", 0.6642, 0.667, 0.0534], ["Ga", 0.8332, 0.0004, 0.0526], ["Ga", 0.667, 0.1659, 0.0529], ["Ga", 0.8339, 0.4984, 0.0537], ["Ga", 0.0023, 0.836, 0.0539], ["Ga", 1.0, 0.3325, 0.0528], ["N", 0.0, 0.5, 0.0664], ["N", 0.1667, 0.8333, 0.0664], ["N", 0.0, 0.0, 0.0664], ["N", 0.1667, 0.3333, 0.0664], ["N", 0.3333, 0.6667, 0.0664], ["N", 0.3333, 0.1667, 0.0664], ["N", 0.5, 0.5, 0.0664], ["N", 0.6667, 0.8333, 0.0664], ["N", 0.5, 0.0, 0.0664], ["N", 0.6667, 0.3333, 0.0664], ["N", 0.8333, 0.6667, 0.0664], ["N", 0.8333, 0.1667, 0.0664], ["Ga", 0.0, 0.5, 0.1066], ["Ga", 0.1667, 0.8333, 0.1066], ["Ga", 0.0, 0.0, 0.1066], ["Ga", 0.1667, 0.3333, 0.1066], ["Ga", 0.3333, 0.6667, 0.1066], ["Ga", 0.3333, 0.1667, 0.1066], ["Ga", 0.5, 0.5, 0.1066], ["Ga", 0.6667, 0.8333, 0.1066], ["Ga", 0.5, 0.0, 0.1066], ["Ga", 0.6667, 0.3333, 0.1066], ["Ga", 0.8333, 0.6667, 0.1066], ["Ga", 0.8333, 0.1667, 0.1066], ["N", 0.1667, 0.6667, 0.1197], ["N", 0.3333, 1.0, 0.1197], ["N", 0.1667, 0.1667, 0.1197], ["N", 0.3333, 0.5, 0.1197], ["N", 0.5, 0.8333, 0.1197], ["N", 0.5, 0.3333, 0.1197], ["N", 0.6667, 0.6667, 0.1197], ["N", 0.8333, 1.0, 0.1197], ["N", 0.6667, 0.1667, 0.1197], ["N", 0.8333, 0.5, 0.1197], ["N", 0.0, 0.8333, 0.1197], ["N", 1.0, 0.3333, 0.1197], ["Ga", 0.1667, 0.6667, 0.1598], ["Ga", 0.3333, 1.0, 0.1598], ["Ga", 0.1667, 0.1667, 0.1598], ["Ga", 0.3333, 0.5, 0.1598], ["Ga", 0.5, 0.8333, 0.1598], ["Ga", 0.5, 0.3333, 0.1598], ["Ga", 0.6667, 0.6667, 0.1598], ["Ga", 0.8333, 1.0, 0.1598], ["Ga", 0.6667, 0.1667, 0.1598], ["Ga", 0.8333, 0.5, 0.1598], ["Ga", 0.0, 0.8333, 0.1598], ["Ga", 1.0, 0.3333, 0.1598], ["N", 0.0, 0.5, 0.173], ["N", 0.1667, 0.8333, 0.173], ["N", 0.0, 0.0, 0.173], ["N", 0.1667, 0.3333, 0.173], ["N", 0.3333, 0.6667, 0.173], ["N", 0.3333, 0.1667, 0.173], ["N", 0.5, 0.5, 0.173], ["N", 0.6667, 0.8333, 0.173], ["N", 0.5, 0.0, 0.173], ["N", 0.6667, 0.3333, 0.173], ["N", 0.8333, 0.6667, 0.173], ["N", 0.8333, 0.1667, 0.173], ["Ga", 0.0, 0.5, 0.2131], ["Ga", 0.1667, 0.8333, 0.2131], ["Ga", 0.0, 0.0, 0.2131], ["Ga", 0.1667, 0.3333, 0.2131], ["Ga", 0.3333, 0.6667, 0.2131], ["Ga", 0.3333, 0.1667, 0.2131], ["Ga", 0.5, 0.5, 0.2131], ["Ga", 0.6667, 0.8333, 0.2131], ["Ga", 0.5, 0.0, 0.2131], ["Ga", 0.6667, 0.3333, 0.2131], ["Ga", 0.8333, 0.6667, 0.2131], ["Ga", 0.8333, 0.1667, 0.2131], ["N", 0.1667, 0.6667, 0.2262], ["N", 0.3333, 1.0, 0.2262], ["N", 0.1667, 0.1667, 0.2262], ["N", 0.3333, 0.5, 0.2262], ["N", 0.5, 0.8333, 0.2262], ["N", 0.5, 0.3333, 0.2262], ["N", 0.6667, 0.6667, 0.2262], ["N", 0.8333, 1.0, 0.2262], ["N", 0.6667, 0.1667, 0.2262], ["N", 0.8333, 0.5, 0.2262], ["N", 0.0, 0.8333, 0.2262], ["N", 1.0, 0.3333, 0.2262], ["H", 0.3333, 1.0, 0.2472], ["H", 0.1667, 0.1667, 0.2472], ["H", 0.3333, 0.5, 0.2472], ["H", 0.5, 0.8333, 0.2472], ["H", 0.6667, 0.6667, 0.2472], ["H", 0.6667, 0.1667, 0.2472], ["H", 0.8333, 0.5, 0.2472], ["H", 0.0, 0.8333, 0.2472], ["H", 1.0, 0.3333, 0.2472], ["O", 0.2262, 0.394, 0.8568], ["Zn", 0.47, 0.1221, 0.7166], ["O", 0.7009, 0.1652, 0.9021], ["Zn", 0.374, 0.3866, 0.8854], ["O", 0.1551, 0.981, 0.6579], ["Zn", 0.5002, 0.8356, 0.9432], ["O", 0.2967, 0.2797, 0.6702], ["Zn", 0.8333, 0.9988, 0.635], ["O", 0.9725, 0.4454, 0.8531], ["Zr", 0.1444, 0.4958, 0.8794], ["O", 0.4945, 0.9527, 0.8086], ["Zn", 0.2741, 0.1979, 0.7074], ["Zn", 0.1733, 0.1666, 0.9454], ["O", 0.6483, 0.82, 0.7122], ["Zn", 0.1562, 0.5756, 0.7436], ["Zn", 0.8388, 0.9919, 0.9448], ["Zn", 0.1307, 0.4716, 0.8017], ["O", 0.2569, 0.9995, 0.7119], ["O", 0.6662, 0.8504, 0.961], ["Zn", 0.4679, 0.5008, 0.796], ["O", 0.1739, 0.3399, 0.9616], ["O", 0.5016, 0.0055, 0.9612], ["Zr", 0.6435, 0.6626, 0.64], ["O", 0.8199, 0.6583, 0.6137], ["Zn", 0.2434, 0.5157, 0.6941], ["Zr", 0.4626, 0.2124, 0.8336], ["O", 0.1175, 0.6994, 0.7214], ["Zn", 0.3211, 0.5115, 0.6314], ["Zn", 0.3427, 0.5062, 0.9437], ["O", 0.4182, 0.0479, 0.8612], ["O", 0.8633, 0.6958, 0.8412], ["O", 0.5499, 0.426, 0.8215], ["Zn", 0.0037, 0.333, 0.6546], ["O", 0.9939, 0.5126, 0.6135], ["O", 0.319, 0.85, 0.6672], ["Zr", 0.2972, 0.8493, 0.8785], ["O", 0.0412, 0.3279, 0.9044], ["O", 0.8065, 0.1424, 0.6131], ["O", 0.3396, 0.2395, 0.8584], ["O", 0.0127, 0.2715, 0.8175], ["Zn", 0.6597, 0.158, 0.9407], ["O", 0.3141, 0.6875, 0.8615], ["Zn", 0.5011, 0.3342, 0.946], ["O", 0.5878, 0.4706, 0.8769], ["O", 0.5313, 0.211, 0.758], ["O", 0.5329, 0.9933, 0.7231], ["O", 0.1731, 0.8334, 0.6135], ["Zr", 0.6754, 0.3396, 0.8879], ["Zn", 0.5862, 0.8477, 0.81], ["Zn", 0.8027, 0.3688, 0.7665], ["O", 0.2611, 0.3979, 0.7954], ["O", 0.9874, 0.155, 0.6576], ["Zr", 0.553, 0.0391, 0.7695], ["O", 0.5793, 0.6806, 0.8151], ["Zn", 0.5693, 0.4051, 0.741], ["O", 0.6766, 0.292, 0.8468], ["Zr", 0.1269, 0.8191, 0.6897], ["O", 0.6492, 0.7772, 0.8687], ["Zn", 0.0057, 0.6319, 0.8447], ["O", 0.4896, 0.2987, 0.7079], ["O", 0.6681, 0.5074, 0.6582], ["Zr", 0.8293, 0.2521, 0.8289], ["O", 0.8298, 0.3362, 0.6593], ["O", 0.4917, 0.5225, 0.6137], ["O", 0.1683, 0.8219, 0.9639], ["O", 0.5096, 0.251, 0.9133], ["Zn", 0.178, 0.8884, 0.7459], ["O", 0.8612, 0.0158, 0.9059], ["O", 0.4932, 0.0017, 0.613], ["O", 0.1682, 0.4221, 0.7272], ["O", 0.8336, 0.4887, 0.9063], ["Zn", 0.046, 0.1571, 0.8901], ["O", 0.043, 0.0732, 0.853], ["O", 0.4975, 0.5283, 0.7552], ["O", 0.3293, 0.6782, 0.6129], ["Zn", 0.3102, 0.7983, 0.7974], ["O", 0.1402, 0.6535, 0.8136], ["Zr", 0.3303, 0.9978, 0.638], ["O", 0.3082, 0.1436, 0.6142], ["Zr", 0.6745, 0.1693, 0.6389], ["O", 0.6134, 0.8861, 0.7681], ["Zn", 0.1667, 0.6771, 0.9424], ["O", 0.3374, 0.6707, 0.9608], ["Zn", 0.332, 0.1402, 0.7706], ["Zn", 0.5055, 0.8326, 0.6287], ["Zn", 0.2406, 0.3612, 0.7556], ["Zn", 0.4639, 0.6897, 0.8837], ["O", 0.1783, 0.5046, 0.6582], ["Zn", 0.3202, 0.9921, 0.9479], ["Zn", 0.8448, 0.4649, 0.9425], ["O", 0.8345, 0.1725, 0.9601], ["Zr", 0.5137, 0.8623, 0.6907], ["Zn", 0.807, 0.8362, 0.6954], ["O", 0.2776, 0.9472, 0.9114], ["O", 0.1691, 0.6532, 0.9049], ["Zr", 0.6589, 0.616, 0.8464], ["O", 0.7332, 0.2093, 0.7906], ["O", 0.8205, 0.8322, 0.6561], ["O", 0.2219, 0.2034, 0.9082], ["O", 0.0064, 0.7886, 0.7658], ["Zn", 0.3318, 0.1214, 0.8927], ["O", 0.9483, 0.8024, 0.7061], ["O", 0.5001, 0.159, 0.6575], ["Zn", 0.0031, 0.8886, 0.8516], ["O", 0.0002, 0.9991, 0.6134], ["Zr", 0.1584, 0.168, 0.6403], ["O", 0.4911, 0.4861, 0.9616], ["O", 0.3336, 0.952, 0.7707], ["O", 0.5057, 0.868, 0.9041], ["O", 0.7531, 0.0718, 0.8472], ["Zn", 0.0068, 0.3235, 0.9423], ["Zn", 0.0239, 0.6573, 0.785], ["O", 0.1248, 0.8177, 0.8598], ["O", 0.6368, 0.9871, 0.6587], ["Zr", 0.1802, 0.2436, 0.8294], ["Zr", 0.6984, 0.9879, 0.8845], ["O", 0.0085, 0.4974, 0.9614], ["O", 0.3355, 0.164, 0.9636], ["O", 0.6913, 0.3345, 0.6136], ["O", 0.3494, 0.525, 0.9051], ["O", 0.5015, 0.6966, 0.6593], ["O", 0.2393, 0.1964, 0.7455], ["O", 0.1832, 0.327, 0.614], ["O", 0.0037, 0.4785, 0.7726], ["O", 0.3283, 0.6754, 0.7682], ["Zr", 0.4992, 0.7094, 0.7463], ["Zn", 0.5023, 0.3347, 0.669], ["Zr", 0.8388, 0.5063, 0.6391], ["Zn", 0.1632, 0.66, 0.6344], ["O", 0.0065, 0.0192, 0.9623], ["Zn", 0.9022, 0.6671, 0.735], ["O", 0.3797, 0.6879, 0.712], ["O", 0.6756, 0.3346, 0.9621], ["O", 0.0078, 0.6758, 0.6577], ["Zn", 0.9881, 0.8323, 0.6335], ["O", 0.2961, 0.1608, 0.8083], ["O", 0.6683, 0.8296, 0.6121], ["O", 0.7666, 0.488, 0.7455]]}, "definitions": "The barrier for holes is the channel's valence edge less the insulator's, and that for electrons is the insulator's conduction edge less the channel's. By our own rule, the glass's valence edge passes over one filled level for every 20 anions, which in oxides usually puts it 0.2 to 0.7 eV under the highest, and with nitrogen can put it further. Its conduction edge passes over up to as many empty levels that are spread over fewer than ten atoms.", "run_times": ["r²SCAN and HSE06 on the channel's crystal (4 atoms): 11 s on 16 vCPUs (Intel Xeon).", "melt, quench and vibrations of the glass with PET-MAD, 6 runs (122 atoms): 2,888 to 3,012 s each on 4 vCPUs (AMD EPYC).", "r²SCAN relaxation of the glass in the DFT code, 6 runs (122 atoms): 126 to 508 s each on 16 vCPUs (AMD EPYC).", "levels of the glass in the DFT code, once with HSE06 and twice with dielectric-dependent PBE0, 6 runs (122 atoms): 383 to 909 s each on 16 vCPUs (AMD EPYC, Intel Xeon).", "melt and quench of the insulator on the channel with PET-MAD, 10 runs (306 atoms): 651 to 2,883 s each on 16 vCPUs (AMD EPYC, Intel Xeon).", "r²SCAN relaxation of the stack in the DFT code, 10 runs (396 atoms): 434 to 730 s each on 16 vCPUs (AMD EPYC, Intel Xeon)."]}